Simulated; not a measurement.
{"formula": "Rb(O2)2", "space_group": "Cmce", "property": "magnetocrystalline anisotropy and orbital moments", "method": {"name": "r²SCAN with spin–orbit coupling, by second variation with a local stand-in for r²SCAN's exchange–correlation kernel in the spins' response", "program": "dft", "known_error": "On 20 ferromagnetic metals in our tests, given their measured structures and orders, it had the measured easy direction for 15 and the anisotropy constant within a factor of two for 10, but another order can reverse its sign."}, "notes": ["These values belong to the calculated collinear order, which may well not be the real one, and another order would have others.", "The finest k-mesh has 1,792 points, with 111 empty bands and a smearing of 0.1 eV.", "The remaining notes are on the crystal's structure and ground state.", "r²SCAN can give a metal moments that are too large, or that the real one lacks, and can choose the wrong order."], "caution": "The crystal's structure or ground state is in some doubt; see the notes after the results.", "structure": {"cell": {"a": 7.799, "b": 6.169, "c": 7.866}, "sites": [["Rb", "4a", 0, 0, 0], ["O", "16g", 0.1935, 0.1525, 0.3078]], "relaxed_in": "r²SCAN", "starting_structure": "a calculated one from the Alexandria database"}, "values": {"anisotropy_constant_MJ_per_m3": null}, "ground_state": {"method": "r²SCAN", "program": "dft", "energy_above_hull_meV_per_atom": 0, "magnetic_order": "ferromagnetic", "kind_of_order_is_decided_in_this_method": false}, "notes_on_the_results": {"notes": ["None of the figures below is given as a value, since it is an oxide or a halide that comes out as a metal, which is often false and then spoils the anisotropy.", "Spin–orbit coupling is added to the collinear state by second variation. In r²SCAN the spin moments within atomic spheres are O 0.46 μB. The net spin moment gives μ₀M = 0.37 T.", "The easiest direction comes out as b. Spins along a cost 0.0006 meV per magnetic atom more, and along c, the hardest, 0.0046. The barrier between the first two is K = 0.0041 MJ/m³, to within about 0.0005 from the k-points and their smearing.", "Orbital moments within atomic spheres, in second variation, with the spins along b and then along a, and positive where parallel to the atom's spin: O 0.001 and 0.003 μB.", "The remaining notes are on the crystal's structure and ground state.", "The crystal's relaxation began in space group P2_1/c with 10 atoms in the primitive cell, and ended within 0.03 Å of the higher symmetry of space group Cmce.", "The magnetic order is undecided, since the lowest states are too close to rank with confidence.", "The crystal's O₂ or O₃ groups have unpaired electrons, which r²SCAN spreads into a band. The superoxides of K, Rb and Cs are really insulators (Kováčik et al., 2012, arXiv:1206.1423), and this crystal may well be one too."]}, "run_times": {"this_property": ["r²SCAN single point with force-theorem magnetic anisotropy, 2 runs (10 atoms, 224 k-points, spin-polarised): 35 s and 87 s (1,792-point k-mesh for the non-self-consistent bands) on 16 vCPUs.", "pymatgen, Ewald sums of magnetic dipoles: 1 s on 4 vCPUs (Intel Xeon).", "Together these used 33 vCPU-minutes."]}}